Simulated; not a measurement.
{"formula": "Mg3MoN4", "space_group": "Pmn2_1", "property": "point defect", "of": {"defect": "Nb on Mo's site"}, "method": {"name": "DD-RSH-CAM supercell at one k-point, with the atoms held where r²SCAN left them after a search in PBEsol, and corrected for its size", "program": "VASP 6.6.1, with our DFT code for the band gap and the permittivities, and pydefect 0.10.1 for the correction", "known_error": "Four deep acceptors' levels were 0.4 to 1.2 eV deeper than measured."}, "notes": ["Charges from +3 to −1 were calculated, in a supercell of 64 atoms whose images lie 10.3 Å apart. There, at one mean-value k-point, away from Γ, VASP relaxed 19 defect structures with PBEsol, and then, with r²SCAN, the best at each charge that the defect held. A relaxation stops, often at its first step in the second functional, once it is predicted to gain under 4 meV more in the first or 8 meV in the second, and that gain is counted. One that runs out of steps may have up to 50 meV left. The size correction (after Kumagai and Oba) uses a static permittivity of 8.6 to 10.8 by axis.", "VASP then ran DD-RSH-CAM on six of the defect's structures and on the perfect cell, with the atoms held. Those are the states that were stable in r²SCAN or might become so, with any other spin that lay lowest in PBEsol but that neither of the two could hold, and the hybrid hasn't tested any other charge. The valence-band top is the perfect cell's highest level, moved by r²SCAN's step from its k-point to the true top, and the gap of 5.1 eV is DD-RSH-CAM's by our DFT code. DD-RSH-CAM's share of exact exchange falls from 100% at short range to 20% at long range, which is the inverse of the crystal's electronic permittivity, and is half way between at 0.4 Å. Where a band edge is made of d levels whose shell isn't full, DD-RSH-CAM's gap can be far too wide: by 1 to 3 eV in the monoxides from MnO to NiO (Liu et al., 2020, J. Phys.: Condens. Matter 32, 015502). In our tests it is 0.7 eV too wide in TiO₂, whose shell is empty, and in LiCoO₂, whose cobalt has no moment, it is 6.5 eV where HSE06 gives 4.2.", "Where Nb has a partly filled d or f shell, its levels are less sure, since its structures and spins come from semilocal functionals, and a hybrid too can misplace such a shell.", "This Nb has no valence electron left to give once the defect's charge is −1, so at +3 the further holes are on the host's atoms. Only the nearest neighbours are listed, so longer bonds may be left out.", "The remaining notes are on the crystal's structure and ground state.", "The gap in r²SCAN is typically 20 to 30% too narrow, by our tests."], "caution": "Some of these results are doubtful; see the notes after them.", "structure": {"cell": {"a": 6.726, "b": 5.816, "c": 5.229}, "sites": [["Mg", "2a", 0, 0.1612, 0], ["Mg", "4b", 0.2476, 0.3309, 0.4993], ["Mo", "2a", 0, 0.8293, 0.4906], ["N", "2a", 0, 0.1351, 0.5969], ["N", "2a", 0, 0.8266, 0.1381], ["N", "4b", 0.2305, 0.6774, 0.5976]], "relaxed_in": "r²SCAN", "starting_structure": "a calculated one from the Materials Project"}, "values": {"host_band_gap_eV": 5.11, "stable_charges": [3, 0, -1], "further_charges_may_be_stable": true, "transition_levels": [{"charges": "+3/0", "above_valence_band_eV": 1.01, "below_conduction_band_eV": 4.1}, {"charges": "0/-1", "above_valence_band_eV": 1.16, "below_conduction_band_eV": 3.95}]}, "ground_state": {"method": "r²SCAN", "program": "our DFT code", "energy_above_hull_meV_per_atom": 0, "magnetic_order": "none"}, "notes_on_the_results": {"notes": ["As the Fermi level rises through the gap, the defect's charge goes from +3 to 0, then −1. (+3/0) lies 1.01 eV above the valence-band top and 4.10 eV below the conduction-band bottom. It takes more than one electron at once (negative U), and there the charge +2 lies 0.05 eV higher and +1 lies 0.57 eV higher. (0/−1) lies 1.16 eV above the valence-band top and 3.95 eV below the conduction-band bottom.", "Counting from the valence-band top, the study from r²SCAN's energies, in HSE06's gap of 4.3 eV, has (+3/0) unsettled at 0.30 eV; (0/−1) at 0.92 eV. That puts (0/−1) 3.33 eV below HSE06's conduction-band bottom. That study's energy at a charge of 0 isn't plain r²SCAN's, whose self-interaction tends to spread a carrier. The trapped hole's energy is taken from its orbital, as calculated in the same structure without that carrier.", "At a charge of −1, it has 4 N at 1.93 to 1.97 Å, where Mo had 4 N at 1.84 to 1.87 Å. At a charge of 0, with one unpaired electron and 73% of the atoms' spin on two N and one Nb, it has 4 N at 1.94 to 1.97 Å, where Mo had 4 N at 1.84 to 1.87 Å. At a charge of +3, it has 5 N at 1.88 to 2.27 Å, where Mo had 4 N at 1.84 to 1.87 Å, and lies 0.9 Å off the site, and one N atom has moved 1.4 Å off its site, and two N have formed a bond of 1.26 Å.", "At a charge of 0, DD-RSH-CAM leaves a force of 1.0 eV/Å, net of any in the perfect cell, on an atom, so that state might gain up to some tenths of an eV by relaxing. With self-interaction taken out, the study in r²SCAN traps a hole 0.92 eV from the valence-band top, at a charge of 0. Methods can differ by half an eV or more on such a carrier, even on one structure.", "The remaining notes are on the crystal's structure and ground state.", "Learned potentials relaxed some other structures of this formula and put them higher, and DFT didn't calculate them, so one may still be lower."]}, "run_times": {"this_property": ["Our DFT code, r²SCAN DFPT permittivity and Born charges with their ground state (16 atoms, 48 k-points, further k-points of its own for the field's response): 12 s on 16 vCPUs (AMD EPYC).", "Our DFT code, RPA@r²SCAN dielectric matrix at one q-point with its ground state (16 atoms, 2 k-points, 853 empty bands, 150 eV screening cutoff): 29 s on 16 vCPUs (AMD EPYC).", "Our DFT code, DD-RSH-CAM single point (16 atoms, 36 k-points): 25 s on 16 vCPUs (AMD EPYC).", "Our DFT code, DD-RSH-CAM's screened stand-in single point with band energies (16 atoms, 36 k-points, bands at 6 k-points): 83 s on 16 vCPUs (AMD EPYC).", "Our DFT code, r²SCAN single point (16 atoms, 48 k-points): 7 s on 4 vCPUs (AMD EPYC 9R45).", "Our DFT code, HSE06 single point with band energies (16 atoms, 36 k-points, bands at 6 k-points): 66 s on 16 vCPUs (AMD EPYC).", "Our DFT code, r²SCAN single point with band energies (16 atoms, 108 k-points, bands at 4 k-points): 15 s on 4 vCPUs (AMD EPYC).", "Our DFT code, r²SCAN DFPT Γ-point phonons, permittivity and Born charges with their ground state (16 atoms, 48 k-points, further k-points of its own for the field's response): 91 s on 4 vCPUs (Intel Xeon 6975P-C).", "pydefect, finite-size charge corrections, 31 runs: 2 to 3 s each on 4 vCPUs (AMD EPYC), summing to 70 s.", "Its runs, timed or not, include those on the perfect crystal, and the semilocal search for the defect's structures."]}}